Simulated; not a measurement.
{"formula": "Ba8IrO2", "space_group": "C2/m", "property": "plasma frequency and Fermi velocity", "method": {"name": "r²SCAN+rVV10", "program": "The DFT code and BoltzTraP2 26.3.1", "known_error": "In our tests on 28 metals, its plasma frequencies missed the measured ones by 13% in the median and were mostly too high, most of all in the magnets Fe and FeSn, at 1.7 and 2.6 times the measured."}, "notes": ["BoltzTraP2 interpolated the bands from 826 irreducible k-points. The sums over the Fermi surface are at 300 K, without spin–orbit coupling. The plasma frequency is Drude's, unscreened. All electrons are taken to have one mean free path λ, which isn't calculated. Correlations that make electrons heavier are left out.", "These are the figures of the magnetic order that is given, and can change much with that order.", "The remaining notes are on the crystal's structure and ground state.", "r²SCAN+rVV10 can give a metal moments that are too large, or that the real one lacks, and can choose the wrong order."], "structure": {"cell": {"a": 14.256, "b": 10.226, "c": 7.285, "beta": 90.82}, "sites": [["Ba", "4i", 0.1667, 0, 0.2915], ["Ba", "4i", 0.3608, 0, 0.7252], ["Ba", "8j", 0.1074, 0.1903, 0.7742], ["Ir", "2a", 0, 0, 0], ["O", "4i", 0.1978, 0, 0.6366]], "relaxed_in": "r²SCAN+rVV10", "starting_structure": "a calculated one from the Alexandria database"}, "values": {"plasma_frequency_eV": 1.28, "rms_fermi_velocity_1e5_m_per_s": 2.44, "resistivity_times_mean_free_path_1e-16_ohm_m2": 78.7, "lowest_plasma_frequency_eV": 0.95, "highest_plasma_frequency_eV": 1.65, "resistivity_times_mean_free_path_along_best_axis_1e-16_ohm_m2": 50.8, "resistivity_times_mean_free_path_along_worst_axis_1e-16_ohm_m2": 131, "spin_polarisation_of_current_percent": -1}, "ground_state": {"method": "r²SCAN+rVV10", "program": "dft", "energy_above_hull_meV_per_atom": 54, "magnetic_order": "ferromagnetic", "kind_of_order_is_decided_in_this_method": false}, "notes_on_the_results": {"notes": ["The plasma frequency is 1.65 eV at 41° from a, 1.15 along b and 0.95 at 41° from the normal to the ab plane, with a root mean square of 1.28.", "The resistivity times λ is 50.8 × 10⁻¹⁶ Ω m² at 41° from a, 92.7 along b and 131 at 41° from the normal to the ab plane, with a harmonic mean of 78.7.", "The mean plasma frequency is 0.90 eV for the majority spin and 0.91 eV for the minority spin, which add in squares. In these sums the two spins have 0.27 and 0.24 states per eV and atom, with root-mean-square velocities of 2.35 and 2.54 × 10⁵ m/s. With one relaxation time, the current's spin polarisation is 1%, in favour of the minority spin."]}, "run_times": {"this_property": ["r²SCAN+rVV10 single point with band energies, 7 runs (11 atoms, 192 k-points, spin-polarised): from 66 s (bands at 48 k-points) to 2.1 min (bands at 826 k-points) on 16 vCPUs (AMD EPYC), summing to 11 min.", "BoltzTraP2, band interpolation and Boltzmann transport, 4 runs (11 atoms, 11 bands): from 3 s (48 irreducible k-points) to 6 s (826 irreducible k-points) on 4 vCPUs (Intel Xeon), summing to 15 s.", "Together these used 2.9 vCPU-hours."]}}